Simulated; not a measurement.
{"series": "MoOF2* → MoOF* + F*, on the clean faces of conductors", "what_changes": "the face", "about": "These values are gathered from the members' own records, and the series may have further members that aren't given here. A pair of members is compared in the methods that have both. The methods disagree on it if two put it in opposite orders, each by more than any stated margin, and it's otherwise too close to tell if one is within that margin. Signs are counted likewise. A percentage is null where the mean size is within the margin. Agreement between methods doesn't show that they're right.", "quantities": [{"quantity": "the reaction's energy, in eV", "methods_and_checks": ["Plane-wave PAW DFT. rev-vdW-DF2 made the structures and vibrations, from starts that learned potentials proposed, and r²SCAN+rVV10, optB88-vdW and RPBE are single points on those structures. optB88-vdW is close kin to rev-vdW-DF2, so their agreement shows little, and RPBE has no dispersion, so it binds large fragments too weakly. A star marks what is adsorbed. Each fragment is alone in its cell on a clean face, where a film that grows is crowded and rough. Energies are electronic, with no zero-point energy unless they say so. Against 9 binding energies of H, O and small molecules on Ru, Rh and Ir, derived from measurements, the mean absolute error was 0.33 eV (29% of the mean size) in rev-vdW-DF2, 0.49 (43%) in r²SCAN+rVV10, 0.33 (29%) in optB88-vdW and 0.29 (25%) in RPBE. In rev-vdW-DF2, all of them were too strong. RPBE's error is mostly that of NH₃ and two alkanes, which it binds too weakly or not at all. In rev-vdW-DF2, 7 differences between them of over 0.2 eV (0.61 on average) were 25% off, and 100% had the right sign. So rev-vdW-DF2 missed our pass mark (0.2 eV and 25%, with differences under 50% off and 85% right in sign). Trends between faces are barely tested. No measured case had a halogen, a precursor or a large ligand, or was on Mo or a compound. In all 26 whole reactions that were checked against tabulated enthalpies (of metal halides, carbonyls and RuO₄), all four methods put the way from the gaseous precursor to the film too far uphill, by a mean 1.6 to 1.9 eV a molecule (47% to 57% of the mean size). Their spread doesn't show this error, and how it's shared among the steps is unknown."], "members": [{"member": "Mo(110)", "rev-vdW-DF2": -0.32, "r²SCAN+rVV10": -0.36, "optB88-vdW": -0.32, "RPBE": -0.27}, {"member": "Mo(111)", "rev-vdW-DF2": 0.1, "r²SCAN+rVV10": 0.22, "optB88-vdW": 0.07, "RPBE": -0.03}, {"member": "Mo(321)", "rev-vdW-DF2": -0.74, "r²SCAN+rVV10": -0.82, "optB88-vdW": -0.73, "RPBE": -0.86}], "agreement": {"margin": 0.05, "all methods but RPBE": {"on_each_member's_sign": {"agree": 3, "disagree": 0}, "on_each_pair's_order": {"agree": 3, "disagree": 0}}, "all methods": {"on_each_member's_sign": {"agree": 2, "disagree": 0, "too_close_to_tell": 1}, "on_each_pair's_order": {"agree": 3, "disagree": 0}}, "r²SCAN+rVV10 against rev-vdW-DF2": {"on_each_member's_sign": {"agree": 3, "disagree": 0}, "on_each_pair's_order": {"agree": 3, "disagree": 0}, "mean_difference": 0.0, "mean_absolute_difference_as_percent_of_the_mean_size": 20.7, "mean_absolute_difference_in_changes_between_members_as_percent_of_their_mean_size": 23.8}, "optB88-vdW against rev-vdW-DF2": {"on_each_member's_sign": {"agree": 3, "disagree": 0}, "on_each_pair's_order": {"agree": 3, "disagree": 0}, "mean_difference": -0.00667, "mean_absolute_difference_as_percent_of_the_mean_size": 3.4, "mean_absolute_difference_in_changes_between_members_as_percent_of_their_mean_size": 4.8}, "RPBE against rev-vdW-DF2": {"on_each_member's_sign": {"agree": 2, "disagree": 0, "too_close_to_tell": 1}, "on_each_pair's_order": {"agree": 3, "disagree": 0}, "mean_difference": -0.0667, "mean_absolute_difference_as_percent_of_the_mean_size": 25.9, "mean_absolute_difference_in_changes_between_members_as_percent_of_their_mean_size": 21.4}}}, {"quantity": "the barrier, as the rise from the reactants to the highest of them, the top and the products, in eV", "methods_and_checks": ["Plane-wave PAW DFT. rev-vdW-DF2 made the structures and vibrations, from starts that learned potentials proposed, and r²SCAN+rVV10, optB88-vdW and RPBE are single points on those structures. optB88-vdW is close kin to rev-vdW-DF2, so their agreement shows little, and RPBE has no dispersion, so it binds large fragments too weakly. A star marks what is adsorbed. Each fragment is alone in its cell on a clean face, where a film that grows is crowded and rough. Energies are electronic, with no zero-point energy unless they say so. Against 15 barriers of small molecules on Ru, Rh, Ir and NiAl, derived from measurements (three are those of functionals that match molecular beams, one of them RPBE), the mean absolute error was 0.41 eV (46% of the mean size) in rev-vdW-DF2, 0.50 (55%) in r²SCAN+rVV10, 0.35 (39%) in optB88-vdW and 0.16 (18%) in RPBE. On average rev-vdW-DF2 put the 7 from the gas 0.56 eV (77%) too low, the 5 splittings on the surface 0.29 eV (31%) too low and the 3 recombinations 0.28 eV (22%) too high. In rev-vdW-DF2, 29 differences between them of over 0.2 eV (0.87 on average) were 58% off, and 86% had the right sign. So rev-vdW-DF2 missed our pass mark (0.2 eV and 25%, with differences under 50% off and 85% right in sign). RPBE met it. Trends between faces are barely tested. No measured case had a halogen, a precursor or a large ligand, or was on Mo or a silicide. In all 26 whole reactions that were checked against tabulated enthalpies (of metal halides, carbonyls and RuO₄), all four methods put the way from the gaseous precursor to the film too far uphill, by a mean 1.6 to 1.9 eV a molecule (47% to 57% of the mean size). Their spread doesn't show this error, and how it's shared among the steps is unknown."], "members": [{"member": "Mo(110)", "rev-vdW-DF2": 0.49, "r²SCAN+rVV10": 0.48, "optB88-vdW": 0.47, "RPBE": 0.53}, {"member": "Mo(111)", "rev-vdW-DF2": 0.23, "r²SCAN+rVV10": 0.32, "optB88-vdW": 0.22, "RPBE": 0.13}, {"member": "Mo(321)", "note": "In DFT a rough band between a minimum of the reactants and one of the products showed no saddle above both, so the top is the highest minimum on it.", "rev-vdW-DF2": 0.16, "r²SCAN+rVV10": 0.14, "optB88-vdW": 0.17, "RPBE": 0.13}], "agreement": {"margin": 0.05, "all methods but RPBE": {"on_each_member's_sign": {"agree": 3, "disagree": 0}, "on_each_pair's_order": {"agree": 2, "disagree": 0, "too_close_to_tell": 1}}, "all methods": {"on_each_member's_sign": {"agree": 3, "disagree": 0}, "on_each_pair's_order": {"agree": 2, "disagree": 0, "too_close_to_tell": 1}}, "r²SCAN+rVV10 against rev-vdW-DF2": {"on_each_member's_sign": {"agree": 3, "disagree": 0}, "on_each_pair's_order": {"agree": 3, "disagree": 0}, "mean_difference": 0.02, "mean_absolute_difference_as_percent_of_the_mean_size": 13.6, "mean_absolute_difference_in_changes_between_members_as_percent_of_their_mean_size": 33.3}, "optB88-vdW against rev-vdW-DF2": {"on_each_member's_sign": {"agree": 3, "disagree": 0}, "on_each_pair's_order": {"agree": 2, "disagree": 0, "too_close_to_tell": 1}, "mean_difference": -0.00667, "mean_absolute_difference_as_percent_of_the_mean_size": 4.5, "mean_absolute_difference_in_changes_between_members_as_percent_of_their_mean_size": 9.1}, "RPBE against rev-vdW-DF2": {"on_each_member's_sign": {"agree": 3, "disagree": 0}, "on_each_pair's_order": {"agree": 2, "disagree": 0, "too_close_to_tell": 1}, "mean_difference": -0.03, "mean_absolute_difference_as_percent_of_the_mean_size": 19.3, "mean_absolute_difference_in_changes_between_members_as_percent_of_their_mean_size": 42.4}}}]}